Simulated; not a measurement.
{"formula": "CoNiSi4", "space_group": "P4/mmm", "property": "core-level binding energy in X-ray photoemission", "of": {"line": "Si 2p3/2"}, "method": {"name": "HSE06 without the valence electrons' spin–orbit coupling, with a core electron lifted to the Fermi level on one atom in a supercell of 48 atoms, and the valence electrons relaxed (ΔSCF)", "program": "dft", "known_error": "In our tests without moments, this calculation in HSE06 missed 25 measured lines of B to Ti by 0.45 eV on average, mostly on the low side."}, "notes": ["The energies are the calculation's own, with no measured line to set their scale. In the supercell, the DFT code's search for a lower state of the electrons was off. Satellites, vibrations and surfaces are left out."], "caution": "Some of these results are doubtful; see the notes after them.", "values": {"binding_energy_from_the_fermi_level_eV": 99.86, "counted_from": "the Fermi level"}, "structure": {"cell": {"a": 3.773, "c": 5.33}, "sites": [["Co", "1a", 0, 0, 0], ["Ni", "1d", 0.5, 0.5, 0.5], ["Si", "4i", 0, 0.5, 0.2458]], "relaxed_in": "r²SCAN", "starting_structure": "an ordered model of a disordered alloy, made by putting other elements into a structure from the Materials Project or the Crystallography Open Database and relaxing it with the learned potential PET-OMat"}, "ground_state": {"method": "r²SCAN", "program": "dft", "energy_above_hull_meV_per_atom": 0, "magnetic_order": "none"}, "notes_on_the_results": {"notes": ["The crystal has few states at the Fermi level, so the lifted electron may raise that level in the supercell, and the energy with it. In r²SCAN such crystals' lines lay up to 0.8 eV above those with the electron taken out.", "The same calculation in plain r²SCAN gives 101.54 eV. Part of that difference is the core's own, and alike in all of the element's crystals.", "The energies include +0.13 eV, by which a finer search of the k-points moves their zero in the ground state's own functional."]}, "run_times": {"this_property": ["HSE06 single point (6 atoms, 256 k-points): 33 s on 16 vCPUs (AMD EPYC).", "HSE06 ΔSCF core-level binding energy from a ground state and a spin-polarised core-hole run (48 atoms, 32 k-points): 21 min on 32 vCPUs (AMD EPYC).", "r²SCAN single point (6 atoms, 256 k-points): 7 s on 4 vCPUs (AMD EPYC).", "r²SCAN ΔSCF core-level binding energy from a ground state and a spin-polarised core-hole run (48 atoms, 32 k-points): 97 s on 16 vCPUs (AMD EPYC).", "Together these used 12 vCPU-hours."]}}